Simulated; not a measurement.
{"formula": "Ca3UO6", "space_group": "P2_1/c", "property": "relaxed structure and formation energy", "method": {"name": "r²SCAN", "program": "dft", "known_error": "On compounds of Pa to Cm in our tests, with or without rVV10, it missed over 50 measured formation enthalpies by 0.07 to 0.08 eV per atom and 147 volumes by 2.2% on average."}, "notes": ["A learned potential took the relaxation's first steps, and DFT finished it. No distortion of lower symmetry was looked for, except any that an order of spins or orbitals brings, so the crystal may be unstable against one.", "The values with spin–orbit coupling rest on a further run, with no atom moved. All the others leave it out. With Pa to Cm we haven't tested the coupling's effect on the formation energy against measurement, and it can differ much between functionals and between programs.", "The hull is built from a list of measured and predicted phases of these elements, in the same method. Most of those were relaxed by a learned potential and then loosely by DFT, which in a few left the potential's cell as it was.", "In our tests the cohesive energies of Th to Cm missed by up to 1 eV per atom.", "A label such as Ca1 counts that element's sites, in the structure's order.", "The formation energy is relative to fcc Ca, α-U and O₂ molecules.", "A real form can lie above another if it is made at high pressure or temperature. DFT can also misrank two forms, as r²SCAN puts rutile above anatase, and hcp Co above bcc.", "Uranium has no stable isotope, so this crystal is radioactive.", "Where empty 5f levels set the gap, that in r²SCAN can be far narrower than a hybrid functional's, and we haven't tested it against measurement.", "With spin–orbit coupling a gap in r²SCAN is usually too narrow, so it needn't be nearer the real one than the gap without."], "values": {"formation_energy_eV_per_atom": -3.396, "energy_above_hull_meV_per_atom": 25, "cohesive_energy_eV_per_atom": 6.27, "band_gap_eV": 2.41, "gap_is_direct": false, "least_direct_gap_eV": 2.43, "density_g_per_cm3": 5.34, "volume_Å3_per_atom": 14.12, "magnetic_order": "none", "formation_energy_with_spin_orbit_eV_per_atom": -3.424, "band_gap_with_spin_orbit_eV": 2.14, "least_direct_gap_with_spin_orbit_eV": 2.17, "dimensions_of_bonding": 3, "is_polar": false, "nearest_neighbours_Å": {"U–O": 2.06, "Ca–O": 2.28}, "neighbours": {"Ca1": "6 O (2 at 2.28, 2 at 2.34 and 2 at 2.39 Å) [CaO₆ octahedron, angles 83 to 97°]", "Ca2": "7 O at 2.33 to 2.85 Å [1 more O at 3.21 Å]", "U": "6 O (2 at 2.06 and 4 at 2.10 Å) [UO₆ octahedron, angles 87 to 93°]", "O1": "1 U at 2.06 Å and 4 Ca (2 at 2.28 to 2.34 and 2 at 2.80 to 2.85 Å)", "O2": "1 U at 2.10 Å and 3 Ca (1 at 2.34, 1 at 2.35 and 1 at 2.60 Å)", "O3": "1 U at 2.10 Å and 3 Ca (1 at 2.33, 1 at 2.39 and 1 at 2.40 Å)"}, "shortest_distances_of_other_pairs_Å": {"Ca–Ca": 3.32, "Ca–U": 3.42}, "lowest_mixture_of_other_formulas": [{"formula": "Ca2UO5", "space_group": "P2_1/c", "share_of_atoms": 0.8, "formation_energy_eV_per_atom": -3.417, "structure_is_from": "the Materials Project"}, {"formula": "CaO", "space_group": "Fm-3m", "share_of_atoms": 0.2, "formation_energy_eV_per_atom": -3.219, "structure_is_from": "the Materials Project"}], "energy_above_that_mixture_meV_per_atom": -19}, "measured": ["Measured on Ca3UO6 (phase not stated): formation enthalpy -3305.4 kJ/mol (298.15 K, solution calorimetry).", "Measured on Ca3UO6 (phase not stated): formation enthalpy -3305.4 kJ/mol, or -3.4258 eV/atom (298.15 K, solution calorimetry).", "Measured on Ca3UO6 (P21): volume 14.16 Å³/atom (diffraction)."], "structure": {"cell": {"a": 5.713, "b": 5.954, "c": 10.013, "beta": 123.97}, "sites": [["Ca", "2a", 0, 0, 0], ["Ca", "4e", 0.224, 0.0541, 0.7409], ["U", "2d", 0.5, 0, 0.5], ["O", "4e", 0.1482, 0.1786, 0.4444], ["O", "4e", 0.2398, 0.7145, 0.4172], ["O", "4e", 0.3979, 0.0705, 0.2677]], "relaxed_in": "r²SCAN", "before_relaxation": {"source": "a calculated one from the Materials Project", "space_group": "P2_1/c", "cell": {"a": 5.714, "b": 5.957, "c": 9.981, "beta": 124}, "sites": [["Ca", "2a", 0, 0, 0], ["Ca", "4e", 0.2233, 0.0547, 0.7402], ["U", "2d", 0.5, 0, 0.5], ["O", "4e", 0.1502, 0.1789, 0.4455], ["O", "4e", 0.2393, 0.7162, 0.4167], ["O", "4e", 0.3975, 0.0704, 0.268]]}}, "notes_on_the_results": {"notes": ["Through its 6 O, Ca1 shares faces with 2 Ca, edges with 2 Ca, and corners with 4 Ca (Ca–O–Ca 103 to 113°) and 6 U. Through its 7 O, Ca2 shares a face with 1 Ca, edges with 4 Ca and 3 U, and corners with 6 Ca and 1 U. Through its 6 O, U shares edges with 6 Ca, and corners with 8 Ca.", "The crystal lies 25 meV per atom above another structure of this formula, one from the Materials Project in space group R-3. That structure has a formation energy of −3.422 eV per atom and 15.2 Å³ per atom, and is listed with 20 atoms in its primitive cell. On its own mesh of k-points, that structure's gap is 2.5 eV in r²SCAN. The Materials Project or the COD lists a sample in that space group.", "The relaxed crystal is itself among the listed phases, one from the Materials Project, and the Materials Project or the COD lists a sample in its space group.", "No moments survive from a start with parallel spins.", "The band gap is indirect, from Γ to the zone-boundary point k = (0.5, 0, 0). The least direct gap lies at Γ. Here k is in the reciprocal axes of the conventional cell."]}, "run_times": {"relaxation_and_ground_state": ["r²SCAN single point, 3 runs (20 atoms): from 8 s (24 k-points) to 25 s (36 k-points, spin-polarised) on 4 vCPUs, summing to 57 s.", "r²SCAN relaxation (20 atoms, 36 k-points, 7 steps): 72 s on 4 vCPUs (AMD EPYC).", "r²SCAN single point with band energies, 2 runs (20 atoms, 36 k-points): 37 s (bands at 25 k-points) and 41 s (bands at 97 k-points) on 4 vCPUs (Intel Xeon).", "r²SCAN+SOC single point with band energies (20 atoms, 24 k-points, bands at 14 k-points): 3.8 min on 4 vCPUs (Intel Xeon).", "r²SCAN+SOC single point with band energies (20 atoms, 24 k-points, with a search for the band edges over many further k-points): 4.3 min on 16 vCPUs (AMD EPYC).", "Together these used 98 vCPU-minutes."]}}